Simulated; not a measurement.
{"formula": "WO3", "space_group": "P4/ncc", "property": "phonon spectrum", "method": {"name": "harmonic phonons by finite displacements in r²SCAN", "program": "Our DFT code for the forces and phonopy 4.13 for the interpolation, with our own scripts for the force constants and sums", "known_error": "In our tests of r²SCAN, 11 of 136 crystals with a measured structure had an imaginary mode, and in 7 crystals whose lowest mode was at 20i to 73i cm⁻¹, VASP's lay within 9 cm⁻¹ of it."}, "notes": ["The force constants are from frozen waves at 8 distinct wavevectors, on a superlattice that is at least 14 Å across.", "The LO–TO splitting is from Born charges and ε∞ found by perturbation theory in our DFT code with r²SCAN.", "The zone's boundary is listed only where a wave doubles the cell.", "The dispersion's lines are in the reciprocal axes of the conventional cell, and run from Γ up to the wave that doubles the primitive cell. A point with * is interpolated, which is least sure for the lowest branches, and can make a real mode imaginary. At ζ = 0 the longitudinal modes have their shift for that direction.", "A negative frequency is an imaginary one.", "The values leave out spin–orbit coupling.", "The remaining notes are on the crystal's structure and ground state.", "The gap in r²SCAN is typically 20 to 30% too narrow, by our tests."], "caution": "Some of these results are doubtful; see the notes after them.", "structure": {"origin_choice": 2, "cell": {"a": 5.221, "c": 7.947}, "sites": [["W", "4c", 0.25, 0.25, 0.2141], ["O", "4c", 0.25, 0.25, 0.4953], ["O", "8f", 0.0441, 0.9559, 0.25]], "relaxed_in": "r²SCAN", "starting_structure": "a calculated one from the Materials Project"}, "values": {"has_imaginary_modes": true, "most_imaginary_frequency_cm-1": -124, "most_imaginary_at": "Γ", "highest_frequency_cm-1": 1077, "optical_frequencies_at_gamma_cm-1": [-124, -124, -103, -103, 33, 33, 98, 98, 133, 162, 178, 213, 242, 242, 247, 250, 254, 257, 257, 299, 299, 320, 320, 342, 351, 351, 351, 377, 377, 421, 421, 475, 478, 574, 574, 591, 591, 599, 616, 831, 835, 882, 1037, 1038, 1077], "frequencies_at_zone_boundary_cm-1": {"Z": [-106, -106, -106, -106, 60, 60, 60, 60, 104, 104, 150, 150, 150, 150, 169, 169, 226, 226, 252, 252, 285, 285, 285, 285, 336, 336, 336, 336, 371, 371, 403, 403, 403, 403, 476, 476, 582, 582, 582, 582, 608, 608, 870, 870, 1026, 1026, 1058, 1058], "M": [-56, -56, -48, -48, -18, -18, 88, 88, 179, 179, 211, 211, 216, 216, 241, 241, 307, 307, 307, 307, 308, 308, 313, 313, 321, 321, 368, 368, 369, 369, 414, 414, 428, 428, 440, 440, 530, 530, 557, 557, 830, 830, 840, 840, 986, 986, 1050, 1050], "A": [-47, -47, -47, -47, 134, 134, 134, 134, 142, 142, 142, 142, 239, 239, 239, 239, 282, 282, 282, 282, 309, 309, 309, 309, 368, 368, 368, 368, 385, 385, 385, 385, 435, 435, 435, 435, 545, 545, 545, 545, 843, 843, 843, 843, 1023, 1023, 1023, 1023], "X": [83, 83, 130, 130, 132, 132, 155, 155, 157, 157, 178, 178, 190, 190, 222, 222, 270, 270, 271, 271, 295, 295, 311, 311, 312, 312, 354, 354, 389, 389, 404, 404, 429, 429, 445, 445, 596, 596, 613, 613, 820, 820, 832, 832, 994, 994, 1052, 1052], "R": [102, 102, 102, 102, 146, 146, 146, 146, 172, 172, 172, 172, 212, 212, 212, 212, 242, 242, 242, 242, 294, 294, 294, 294, 362, 362, 362, 362, 387, 387, 387, 387, 438, 438, 438, 438, 605, 605, 605, 605, 830, 830, 830, 830, 1028, 1028, 1028, 1028]}, "dispersion_cm-1": {"(ζ, 0, 0)": {"ζ = 0": [-124, -103, -103, 0, 0, 0, 33, 33, 98, 98, 133, 162, 178, 213, 234, 242, 247, 250, 254, 257, 257, 292, 299, 299, 320, 342, 344, 351, 351, 377, 377, 421, 421, 424, 475, 478, 574, 574, 591, 599, 616, 831, 835, 882, 933, 1037, 1038, 1077], "ζ = 1/4*": [38, 69, 80, 81, 81, 96, 101, 102, 125, 132, 158, 182, 204, 218, 227, 238, 244, 262, 263, 266, 276, 289, 313, 322, 324, 327, 334, 357, 373, 378, 382, 413, 418, 426, 463, 467, 582, 596, 603, 619, 682, 831, 833, 870, 948, 1030, 1037, 1070], "ζ = 1/2": [83, 83, 130, 130, 132, 132, 155, 155, 157, 157, 178, 178, 190, 190, 222, 222, 270, 270, 271, 271, 295, 295, 311, 311, 312, 312, 354, 354, 389, 389, 404, 404, 429, 429, 445, 445, 596, 596, 613, 613, 820, 820, 832, 832, 994, 994, 1052, 1052]}, "(ζ, ζ, 0)": {"ζ = 0": [-124, -103, -103, 0, 0, 0, 33, 33, 98, 98, 133, 162, 178, 213, 234, 242, 247, 250, 254, 257, 257, 292, 299, 299, 320, 342, 344, 351, 351, 377, 377, 421, 421, 424, 475, 478, 574, 574, 591, 599, 616, 831, 835, 882, 933, 1037, 1038, 1077], "ζ = 1/4": [-61, -51, 2, 60, 114, 133, 145, 145, 151, 162, 169, 183, 195, 221, 229, 230, 269, 272, 274, 276, 305, 306, 307, 309, 318, 333, 343, 347, 348, 393, 402, 402, 425, 430, 452, 459, 557, 574, 595, 611, 767, 831, 832, 861, 965, 1014, 1042, 1063], "ζ = 1/2": [-56, -56, -48, -48, -18, -18, 88, 88, 179, 179, 211, 211, 216, 216, 241, 241, 307, 307, 307, 307, 308, 308, 313, 313, 321, 321, 368, 368, 369, 369, 414, 414, 428, 428, 440, 440, 530, 530, 557, 557, 830, 830, 840, 840, 986, 986, 1050, 1050]}, "(0, 0, ζ)": {"ζ = 0": [-124, -124, -103, -103, 0, 0, 0, 33, 33, 98, 98, 133, 162, 178, 213, 242, 242, 247, 250, 254, 257, 257, 299, 299, 320, 320, 351, 351, 351, 377, 377, 392, 421, 421, 475, 478, 574, 574, 591, 591, 599, 616, 835, 882, 1010, 1037, 1039, 1077], "ζ = 1/4*": [-118, -118, -102, -102, 29, 29, 51, 65, 65, 102, 102, 146, 148, 178, 208, 208, 216, 240, 251, 254, 268, 268, 299, 299, 326, 326, 346, 346, 357, 385, 386, 386, 416, 416, 475, 477, 576, 576, 588, 588, 602, 614, 849, 880, 1015, 1035, 1044, 1073], "ζ = 1/2": [-106, -106, -106, -106, 60, 60, 60, 60, 104, 104, 150, 150, 150, 150, 169, 169, 226, 226, 252, 252, 285, 285, 285, 285, 336, 336, 336, 336, 371, 371, 403, 403, 403, 403, 476, 476, 582, 582, 582, 582, 608, 608, 870, 870, 1026, 1026, 1058, 1058]}}, "density_of_states": {"bin_width_cm-1": 100, "percent_of_modes": [7, 17, 18, 20, 11, 6, 3, 1, 7, 2, 7], "percent_imaginary": 1.9}, "mean_frequency_cm-1": null, "zero_point_energy_meV_per_atom": null, "vibrational_entropy_J_per_K_mol_atoms": null, "isochoric_heat_capacity_J_per_K_mol_atoms": null}, "ground_state": {"method": "r²SCAN", "program": "our DFT code", "energy_above_hull_meV_per_atom": 5, "magnetic_order": "none"}, "notes_on_the_results": {"notes": ["There are imaginary modes at 6 of the 8 wavevectors that were calculated. The lowest calculated mode is 124i cm⁻¹ at Γ. It has 71% of its kinetic energy on O and 29% on W, and moves the atoms mostly perpendicular to c. O moves furthest. So the crystal would distort at 0 K, unless zero-point motion prevents it. Heat can make such a structure stable, which harmonic phonons can't show.", "The optical frequencies at Γ are without the shift of the longitudinal modes, which takes none above the highest.", "The sums over the modes don't count as values, since they need every mode to be real. With every imaginary mode, which is 1.9% of all, taken as a real one of the same size, the sums over the zone give a mean frequency of 394 cm⁻¹, a zero-point energy of 73.3 meV per atom, and at 298 K an entropy of 19.9 and a heat capacity of 18.3 J/(K·mol of atoms). The lowest gap in the spectrum runs from 478 to 530 cm⁻¹.", "The remaining notes are on the crystal's structure and ground state.", "The crystal lies 5 meV per atom above another structure of this formula, a measured one (COD 2106293) in space group P-1."]}, "run_times": {"this_property": ["Our DFT code, r²SCAN single point (16 atoms, 128 k-points): 14 s on 4 vCPUs (AMD EPYC).", "Our DFT code, r²SCAN single point, 46 runs: from 9 s (16 atoms, 128 k-points) to 59 s (64 atoms, 32 k-points) on 16 vCPUs, summing to 22 min.", "Our DFT code, r²SCAN DFPT permittivity and Born charges with their ground state (16 atoms, 64 k-points, 216-point k-mesh for the density and further k-points of its own for the field's response): 56 s on 16 vCPUs (AMD EPYC).", "phonopy, phonon spectrum and thermal properties from given force constants (16 atoms): 3 s on 4 vCPUs (AMD EPYC).", "phonopy, phonon density of states from given force constants (16 atoms): 3 s on 4 vCPUs (AMD EPYC).", "phonopy, phonon dispersion from given force constants (16 atoms): 2 s on 4 vCPUs (AMD EPYC).", "Together these used 6.1 vCPU-hours."]}}